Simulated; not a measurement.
{"formula": "Ca13Nb3Si8O36", "space_group": "P1", "property": "band gap", "method": {"name": "HSE06, without phonons or spin–orbit coupling", "program": "dft", "known_error": "In our one test on a magnet of a 4d or 5d metal HSE06's gap was about 2 eV wider than the measured one, and in 44 magnetic insulators of 3d metals it missed by 0.7 eV on average."}, "notes": ["The least direct gap is taken within one spin.", "An atomic sphere holds only a third to three quarters of a 4d or 5d ion's spin.", "Coordinates of k are in the reciprocal axes of the conventional cell.", "The remaining notes are on the crystal's structure and ground state.", "r²SCAN can choose the wrong magnetic order, or give one to a crystal that really has none."], "caution": "The crystal's structure or ground state is in some doubt; see the notes after the results.", "values": {"band_gap_eV": 2.05, "gap_type": "indirect, but nearly direct", "valence_top_at": "zone-boundary point k = (0, 0.5, 0)", "conduction_bottom_at": "zone-boundary point k = (0.5, 0, 0)", "least_direct_gap_eV": 2.07, "least_direct_gap_at": "zone-boundary point k = (0.5, 0, 0)", "sizes_of_the_largest_moments_within_atomic_spheres_μB": {"Nb": 0.42}}, "structure": {"cell": {"a": 7.306, "b": 10.432, "c": 10.824, "alpha": 89.8, "beta": 70.73, "gamma": 89.8}, "sites": [["Ca", "1a", 0, 0, 0], ["Ca", "1a", -0.0018, 0.3092, 0.4978], ["Ca", "1a", 0.1333, 0.5187, 0.7359], ["Ca", "1a", 0.2931, 0.018, 0.4012], ["Ca", "1a", 0.3126, 0.2794, 0.8824], ["Ca", "1a", 0.4256, 0.8043, 0.641], ["Ca", "1a", 0.4436, 0.5006, 0.1321], ["Ca", "1a", 0.4965, 0.3196, 0.5091], ["Ca", "1a", 0.4978, -0.0001, 0.0084], ["Ca", "1a", 0.6137, 0.5275, 0.7614], ["Ca", "1a", 0.6419, 0.7834, 0.2421], ["Ca", "1a", 0.9298, 0.4883, 0.1496], ["Ca", "1a", 0.9286, 0.8051, 0.6408], ["Nb", "1a", 0.1225, 0.7888, 0.2523], ["Nb", "1a", 0.8134, 0.0135, 0.3852], ["Nb", "1a", 0.8173, 0.2922, 0.8795], ["Si", "1a", 0.1961, 0.0949, 0.6812], ["Si", "1a", 0.1973, 0.2097, 0.1885], ["Si", "1a", 0.3031, 0.7265, 0.9487], ["Si", "1a", 0.3052, 0.5934, 0.4417], ["Si", "1a", 0.626, 0.22, 0.1957], ["Si", "1a", 0.6253, 0.0736, 0.6994], ["Si", "1a", 0.7377, 0.7104, 0.9608], ["Si", "1a", 0.74, 0.5941, 0.449], ["O", "1a", 0.0008, 0.9033, 0.4271], ["O", "1a", 0.039, 0.1462, 0.816], ["O", "1a", 0.0415, 0.1512, 0.3219], ["O", "1a", 0.1589, 0.6671, 0.087], ["O", "1a", 0.1732, 0.9476, 0.6461], ["O", "1a", 0.1792, 0.3614, 0.1708], ["O", "1a", 0.2013, 0.6813, 0.5669], ["O", "1a", 0.215, 0.1326, 0.0562], ["O", "1a", 0.2227, 0.18, 0.551], ["O", "1a", 0.2535, 0.4454, 0.4746], ["O", "1a", 0.2801, 0.8791, 0.9456], ["O", "1a", 0.284, 0.6411, 0.3038], ["O", "1a", 0.3069, 0.659, 0.815], ["O", "1a", 0.3528, 0.885, 0.2183], ["O", "1a", 0.4002, 0.1731, 0.2197], ["O", "1a", 0.4, 0.1121, 0.714], ["O", "1a", 0.4075, 0.4016, 0.7076], ["O", "1a", 0.5154, 0.6795, 0.9586], ["O", "1a", 0.5405, 0.6178, 0.4106], ["O", "1a", 0.5785, 0.3806, 0.9432], ["O", "1a", 0.5835, 0.9182, 0.4348], ["O", "1a", 0.6391, 0.3709, 0.2113], ["O", "1a", 0.6475, 0.1464, 0.8257], ["O", "1a", 0.6485, 0.9224, 0.708], ["O", "1a", 0.6663, 0.1457, 0.3171], ["O", "1a", 0.7121, 0.6665, 0.5848], ["O", "1a", 0.7341, 0.6257, 0.0879], ["O", "1a", 0.7476, 0.1605, 0.0535], ["O", "1a", 0.7515, 0.8598, 0.9987], ["O", "1a", 0.7567, 0.1285, 0.5544], ["O", "1a", 0.7833, 0.4435, 0.45], ["O", "1a", 0.8726, 0.6637, 0.8191], ["O", "1a", 0.8861, 0.372, 0.7166], ["O", "1a", 0.8895, 0.6664, 0.3215], ["O", "1a", 0.9149, 0.9206, 0.2183], ["O", "1a", 0.9924, 0.3846, 0.9381]], "relaxed_in": "r²SCAN", "starting_structure": "a calculated one from the Materials Project"}, "ground_state": {"method": "r²SCAN", "program": "dft", "energy_above_hull_meV_per_atom": 12, "band_gap_eV": 0.87, "magnetic_order": "ferromagnetic", "kind_of_order_is_decided_in_this_method": false}, "notes_on_the_results": {"notes": ["Both edges belong to the majority spin.", "The remaining notes are on the crystal's structure and ground state.", "The magnetic order is undecided, since the lowest states are too close to rank with confidence. The spins lie 7.3 Å or more apart and hardly couple, so they would be paramagnetic at all but the lowest temperatures."]}, "run_times": {"this_property": ["HSE06 single point with band energies (60 atoms, 12 k-points, bands at 6 k-points, spin-polarised): 2.4 min on 32 vCPUs (AMD EPYC)."]}}